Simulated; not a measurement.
{"formula": "MnAu8Ga2", "space_group": "P-1", "property": "relaxed structure and formation energy", "method": {"name": "r²SCAN", "program": "dft", "known_error": "On magnetic metals in our tests, it missed measured formation enthalpies by 0.08 eV per atom and volumes by 2% on average. Its competing phases and elements may have used any of our builds. Put on one zero, their energies agreed within 0.13 meV per atom in nine of ten, but about one magnetic run in fifty ended in another state."}, "notes": ["A learned potential took the relaxation's first steps, and DFT finished it. No distortion of lower symmetry was looked for, except any that an order of spins or orbitals brings, so the crystal may be unstable against one.", "The values with spin–orbit coupling rest on a further run, with no atom moved and the spins started along c. All the others leave it out.", "The hull is built from a list of measured and predicted phases of these elements, in the same method. Most of those were relaxed by a learned potential and then loosely by DFT, which in a few left the potential's cell as it was.", "In our tests the cohesive energies of 22 transition metals missed by 0.4 eV per atom on average, and a compound carries its elements' errors in proportion.", "The states at the Fermi level are averaged over about 0.1 eV.", "A label such as Au1 counts that element's sites, in the structure's order.", "The formation energy is relative to antiferromagnetic δ-Mn (lower in r²SCAN than its usual form), fcc Au and α-Ga.", "Our list of phases has no other structure of this formula, so none was compared.", "r²SCAN can give a metal moments that are too large, or that the real one lacks, and can choose the wrong order."], "caution": "Some of these results are doubtful; see the notes after them.", "structure": {"cell": {"a": 4.853, "b": 6.149, "c": 7.399, "alpha": 109.13, "beta": 106.62, "gamma": 98}, "sites": [["Mn", "1a", 0, 0, 0], ["Au", "2i", 0.1817, 0.962, 0.3792], ["Au", "2i", 0.2124, 0.4402, 0.3359], ["Au", "2i", 0.2895, 0.648, 0.044], ["Au", "2i", 0.3775, 0.8661, 0.7672], ["Ga", "2i", 0.2652, 0.3774, 0.6809]], "relaxed_in": "r²SCAN", "before_relaxation": {"source": "a calculated one from the Alexandria database", "space_group": "P-1", "cell": {"a": 4.887, "b": 6.247, "c": 7.451, "alpha": 108.87, "beta": 107.28, "gamma": 97.33}, "sites": [["Mn", "1a", 0, 0, 0], ["Au", "2i", 0.1833, 0.9606, 0.3782], ["Au", "2i", 0.2162, 0.4345, 0.3317], ["Au", "2i", 0.2872, 0.6479, 0.0421], ["Au", "2i", 0.3744, 0.8705, 0.7685], ["Ga", "2i", 0.2589, 0.3741, 0.6777]]}}, "values": {"formation_energy_eV_per_atom": -0.143, "energy_above_hull_meV_per_atom": 32, "cohesive_energy_eV_per_atom": 3.44, "band_gap_eV": 0.0, "states_at_fermi_level_per_eV_per_atom": 0.26, "unenhanced_sommerfeld_coefficient_mJ_per_K2_per_mol_of_atoms": 0.62, "density_g_per_cm3": 15.22, "volume_Å3_per_atom": 17.56, "magnetic_order": "ferromagnetic", "kind_of_order_is_decided_in_this_method": false, "net_moment_μB_per_formula_unit": 4.62, "formation_energy_with_spin_orbit_eV_per_atom": -0.149, "band_gap_with_spin_orbit_eV": 0.0, "states_at_fermi_level_with_spin_orbit_per_eV_per_atom": 0.26, "dimensions_of_bonding": 3, "is_polar": false, "nearest_neighbours_Å": {"Au–Ga": 2.57, "Mn–Au": 2.79}, "neighbours": {"Mn": "10 Au at 2.79 to 2.88 Å", "Au1": "2 Ga at 2.62 and 2.67 Å, 1 Mn at 2.79 Å and 8 Au at 2.83 to 3.15 Å", "Au2": "3 Ga (1 at 2.65, 1 at 2.68 and 1 at 2.70 Å), 1 Mn at 2.81 Å and 8 Au at 2.93 to 3.19 Å", "Au3": "2 Ga at 2.57 and 2.61 Å, 1 Mn at 2.79 Å and 7 Au at 2.83 to 2.99 Å", "Au4": "1 Ga at 2.80 Å, 9 Au at 2.85 to 3.19 Å and 2 Mn at 2.86 and 2.88 Å", "Ga": "8 Au at 2.57 to 2.80 Å"}, "shortest_distances_of_other_pairs_Å": {"Ga–Ga": 3.98}, "lowest_mixture_of_other_formulas": [{"formula": "Au3Ga2", "space_group": "Pnma", "share_of_atoms": 0.455, "formation_energy_eV_per_atom": -0.187, "structure_is_from": "Alexandria"}, {"formula": "MnAu4", "space_group": "I4/m", "share_of_atoms": 0.455, "formation_energy_eV_per_atom": -0.199, "structure_is_from": "the Materials Project"}, {"formula": "Au", "share_of_atoms": 0.091}], "energy_above_that_mixture_meV_per_atom": 32}, "notes_on_the_results": {"notes": ["The magnetic order is undecided, since the lowest states are too close to rank with confidence."]}, "run_times": {"relaxation_and_ground_state": ["The learned potential PET-OMat, first guess at the structure, which DFT may not use (11 atoms): 13 s on 4 vCPUs (AMD EPYC).", "r²SCAN single point (11 atoms, 45 k-points, spin-polarised): 23 s on 4 vCPUs (Intel Xeon).", "r²SCAN single point, 16 runs (spin-polarised): from 15 s (11 atoms, 240 k-points, light settings) to 2.1 min (22 atoms, 280 k-points) on 16 vCPUs (Intel Xeon), summing to 17 min.", "r²SCAN relaxation, 4 runs (spin-polarised): from 1.7 min (11 atoms, 200 k-points, 6 steps) to 3.4 min (22 atoms, 280 k-points, 4 steps) on 16 vCPUs (Intel Xeon), summing to 9.7 min.", "r²SCAN single point with band energies, 2 runs (11 atoms, 560 k-points, bands at 332 k-points, spin-polarised): 80 to 88 s each on 16 vCPUs (Intel Xeon).", "r²SCAN single point with density of states (11 atoms, 96 k-points, 768-point k-mesh for the density of states, spin-polarised): 38 s on 16 vCPUs (Intel Xeon).", "r²SCAN+SOC single point with density of states (11 atoms, 96 k-points, 768-point k-mesh for the density of states): 4.3 min on 16 vCPUs (Intel Xeon).", "Together these used 9.1 vCPU-hours."]}}